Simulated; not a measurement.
{"title": "Ligand exchange on a hydrogen-ended face, on Si(100)-(2×1), with one H on each dimer atom: Mn(EtCp)₂ binds at Si–H and loses EtCp as EtCpH", "sort": "ligand exchange on a hydrogen-ended face", "process": "Steps of this sort occur in a precursor's half-cycle of atomic layer deposition. These molecules and this surface are one of many combinations that were calculated for comparison, and need not be a working process.", "equation": "Si–H* + Mn(EtCp)₂ → Si–Mn(EtCp)* + EtCpH", "notation": "A star marks what is bound to the surface. EtCp is ethylcyclopentadienyl.", "surface": "Si(100)-(2×1), with one H on each dimer atom", "molecules": ["Mn(EtCp)₂, bis(ethylcyclopentadienyl)manganese", "EtCpH, 1-ethylcyclopentadiene"], "series": [{"series": "on several surfaces: Mn(EtCp)₂ binds at X–H and loses EtCp as EtCpH", "what_changes": "the surface", "here": "Si(100)-(2×1), with one H on each dimer atom"}, {"series": "on Si(100)-(2×1), with one H on each dimer atom: M(EtCp)₂ binds at Si–H and loses EtCp as EtCpH", "what_changes": "the central atom M", "here": "Mn"}, {"series": "on Si(100)-(2×1), with one H on each dimer atom: MnL₂ binds at Si–H and loses L as HL", "what_changes": "the ligand L", "here": "EtCp"}], "method": {"slab": "The slab was cut from the bulk crystal, with 7 atomic layers and an H-capped back. The lowest 2 layers and their H are held. The cell has r²SCAN+rVV10's own lattice constants. This is the flat monohydride, whereas a wafer that was last cleaned in HF is rougher and richer in H. For this record DFT relaxed all but the 32 held atoms of the slab's 80 (Si₅₆H₂₄), in a periodic cell of 10.87 by 10.87 Å at 90° (1.18 nm²) that is 30 Å high.", "dft": "Plane-wave PAW DFT in our DFT code, with a cutoff of 510 eV (around which the plane waves fade out), a 2×2 mesh of k-points shifted from Γ by 0.5 and 0.5 of a step, Gaussian smearing of 0.01 eV and a dipole correction. Each gas is one molecule in a box, at the same cutoff. Structures were converged on r²SCAN+rVV10's own forces, to 0.03 eV/Å unless a doubt says otherwise, by our optimiser, in which a learned potential only chooses the next point. Each energy is then a single point with a search for lower electronic states, magnetic ones included. The values in HSE06-D3(BJ), rev-vdW-DF2 and RPBE are such single points on r²SCAN+rVV10's structures, and not those methods' own minima or saddles. RPBE has no dispersion term, so can put a state that dispersion binds, as it does a large adsorbed molecule, far too high.", "search": "Paths were searched with the potential PET-MAD (PET-MAD-S 1.6, learned from r²SCAN without spin), with D3(BJ) added. From 2 choices of reacting atoms it relaxed 224 poses with the bonds half made, tried to climb from 32 of them to saddles, and drove the bonds from 20 other starts, and found 27 paths, repeats included. A second learned potential made 145 further searches for saddles and relaxed 200 poses of the adsorbed gas. 8 of the lowest paths were then tried in DFT. The record gives one that runs downhill from the gas if there is one, and otherwise the lowest, preferring those without side reactions. Each saddle has a negative curvature in DFT, and was followed down on both sides. A lower path, or another reaction altogether, may exist. Any barrier between the gas and the path's start wasn't searched for in DFT.", "clusters": "A value “on a cluster” is the slab's in HSE06-D3(BJ), plus the named method's less HSE06-D3(BJ)'s on C14H28MnSi4, which is cut from each structure around the reacting atoms, with H on its 8 cut bonds. A gas is its own cluster. Those runs are our DFT code's, all-electron and scalar-relativistic, with the functionals in x2c-TZVPPall with added diffuse functions, and with no counterpoise correction. Whatever the cluster leaves out, such as most of a molecule's binding by dispersion, stays the hybrid's.", "zero_point_terms": "They are harmonic, from the vibrations of 19 atoms at and around the reacting bonds, with all the others held. Each is for r²SCAN+rVV10's own states, and needn't suit a method whose value is between others. None is given for a value whose free molecule isn't wholly among those atoms."}, "known_errors": ["This sort of step hasn't been checked against measurements. Where 17 of our saddles' energies from the gas were set against experiments, mostly for small molecules on silicon and metals, r²SCAN+rVV10 was off by 0.38 eV on average (70% of their mean size), and too low in 16. On the same structures the error was 0.30 eV (55%) in rev-vdW-DF2, 0.28 eV (51%) in RPBE.", "In 97 random steps of this kind, searched with one potential, a second search with twice the tries found a path more than 0.1 eV lower, or one with no barrier, in 16, where barriers averaged 0.9 eV. Three slower ones hadn't ended, and neither search can find a mechanism that wasn't among its routes.", "On our structures, mostly of non-metals, VASP's single points repeated 133 of r²SCAN+rVV10's barriers to 0.008 eV on average (1% of their mean size), and 159 reaction energies to 0.012 eV (1%). A finer k-mesh moved such values by under 0.01 eV on average (under 1%), and by 0.17 eV at most.", "Energies are electronic ones, extrapolated to no smearing, with no zero-point, thermal or entropy terms and no spin–orbit coupling. They hold for this slab and coverage, and the slab's size wasn't varied for this case."], "doubts": ["Some of these results are doubtful; see the notes after them."], "reacting_bonds": {"site_and_mechanism": "at a SiH bonded to three Si, with that group's own hydrogen", "bonds_to_form": ["H79–C98", "Mn81–Si55"], "bonds_to_break": ["Si55–H79"], "bonds_free_to_break_or_stay": ["Mn81–C98", "Mn81–C99", "Mn81–C102", "Mn81–C103", "Mn81–C104"]}, "outcome": "One saddle was found on the path.", "values": [{"quantity": "barrier, for a later part of the step", "definition": "The energy of the saddle less that of the adsorbed complex. The path itself starts 0.77 eV above the latter, and no barrier between those two was calculated.", "eV": {"r²SCAN+rVV10": 1.26, "HSE06-D3(BJ)": 1.49, "rev-vdW-DF2": 1.02, "RPBE": 1.94, "ωB97M-V on a cluster": 1.85}, "agreement": "The slab's 3 methods with dispersion span 0.47 eV, or 37% of r²SCAN+rVV10's value.", "zero_point_term_to_add_eV": {"r²SCAN+rVV10": -0.02}}, {"quantity": "saddle's energy from the gas, for a later part of the step", "definition": "The energy of the saddle less that of the reactants apart. It's negative where the saddle lies below the gas's level.", "eV": null}, {"quantity": "reverse barrier, for a part of the step", "definition": "The energy of the saddle less that of the path's end.", "eV": {"r²SCAN+rVV10": 1.1, "HSE06-D3(BJ)": 1.44, "rev-vdW-DF2": 0.49, "RPBE": 1.22, "ωB97M-V on a cluster": null}, "agreement": "The slab's 3 methods with dispersion span 0.95 eV, or 86% of r²SCAN+rVV10's value.", "zero_point_term_to_add_eV": {"r²SCAN+rVV10": -0.08}}, {"quantity": "largest rise", "definition": "Each method's own largest rise from one state to a later one, between the reactants and the products, among the states that it calculated. In r²SCAN+rVV10 it's from the adsorbed complex to the saddle.", "eV": {"r²SCAN+rVV10": 1.26, "HSE06-D3(BJ)": 1.49, "rev-vdW-DF2": 1.84, "RPBE": 1.94, "ωB97M-V on a cluster": 1.85}, "agreement": "The slab's 3 methods with dispersion span 0.58 eV, or 46% of r²SCAN+rVV10's value.", "zero_point_term_to_add_eV": {"r²SCAN+rVV10": -0.02}}, {"quantity": "adsorption energy", "definition": "The energy of the adsorbed complex less that of the reactants apart. It's negative where the gas binds, before it reacts. Only places near the reacting sites were searched.", "eV": null}, {"quantity": "reaction energy", "definition": "The energy of the products apart less that of the reactants apart. It's negative where the step releases energy. The surface after was relaxed from this path's end, and may not be in its lowest form.", "eV": {"r²SCAN+rVV10": 0.1, "HSE06-D3(BJ)": -0.19, "rev-vdW-DF2": 0.02, "RPBE": 0.12, "ωB97M-V on a cluster": null}, "agreement": "The slab's 3 methods with dispersion disagree on the sign, and span 0.29 eV. RPBE, without dispersion, has the same sign as r²SCAN+rVV10."}, {"quantity": "reaction energy before anything leaves", "definition": "The energy of the path's end less that of the reactants apart.", "eV": {"r²SCAN+rVV10": -0.87, "HSE06-D3(BJ)": -0.53, "rev-vdW-DF2": -1.29, "RPBE": 0.33, "ωB97M-V on a cluster": null}, "agreement": "The slab's 3 methods with dispersion agree on the sign, and span 0.76 eV, or 87% of r²SCAN+rVV10's value. RPBE, without dispersion, has the opposite sign to r²SCAN+rVV10."}, {"quantity": "desorption energy of what leaves", "definition": "The energy of the products apart less that of the path's end. It includes the surface's relaxation afterwards, and no barrier to it was searched for.", "eV": {"r²SCAN+rVV10": 0.97, "HSE06-D3(BJ)": 0.34, "rev-vdW-DF2": 1.31, "RPBE": -0.21, "ωB97M-V on a cluster": null}, "agreement": "The slab's 3 methods with dispersion agree on the sign, and span 0.97 eV, or 100% of r²SCAN+rVV10's value. RPBE, without dispersion, has the opposite sign to r²SCAN+rVV10."}], "notes": ["A separate search over sites and conformers found no product of this equation alone that lies more than 0.05 eV below this path's.", "No rate is given, since the barrier or the vibrations that were calculated don't support one.", "HSE06-D3(BJ)'s values, and those on a cluster that build on them, are less sure, since the program warned of the arriving gas (dispersion reference change).", "ωB97M-V on a cluster gave no energy for the arriving gas, the path's end and the surface after the step. A closed shell or a doublet on the cluster can't stand for the slab's spin."], "states": {"about": "All of these are r²SCAN+rVV10's, unless a key names another method. An atom's number is its place in the cell, and a bonded neighbour is any atom within about 1.3 times the sum of the covalent radii, which at a saddle can be a mere contact. Energies count from the surface before the step, with any arriving gas far away. An imaginary wavenumber is from DFT's curvature along a direction that the optimiser's model gave, so its size is a lower limit. Stiff vibrations are the harmonic ones above 1300 cm⁻¹, of the atoms around the reacting bonds alone. Bader's charges are left out where their basins were doubtful, and on a slab with covalent bonds between like atoms, where their signs can mislead. Löwdin's are on another scale, and are too positive by the electrons that their orbitals miss, as their mean shows. Atoms' moments are Hirshfeld's. A slab's gap and edges are those of the whole thin slab at its k-points, surface states and underside included, so they aren't the material's own. Those points omit Γ, so they can overstate even the slab's gap, and serve only to compare states. Where a molecule has no bound empty level, its LUMO is a state of its box. The dipole is the whole cell's, and is positive where its positive end is on top.", "in_order": [{"state": "the surface before the step", "is": "a minimum", "lengths_Å": {"Si55–H79": 1.49}, "stiff_vibrations_per_cm": [2154, 2161], "bonded_neighbours_Å": {"Si55": "H79 1.49, Si42 2.36, Si47 2.36, Si54 2.41", "H79": "Si55 1.49"}, "loewdin_charges_e": {"Si55": 0.15, "H79": -0.04, "mean of all atoms": 0.04}, "gap_eV": {"r²SCAN+rVV10": 1.69, "HSE06-D3(BJ)": 2.12}, "band_edges_from_the_vacuum_eV": {"r²SCAN+rVV10": {"highest_filled": -5.24, "lowest_empty": -3.56}, "HSE06-D3(BJ)": {"highest_filled": -5.49, "lowest_empty": -3.37}}, "dipole_e_Å": 0.04}, {"state": "the arriving gas", "is": "a molecule of MnC₁₄H₁₈", "lengths_Å": {"Mn81–C98": 2.4, "Mn81–C99": 2.47, "Mn81–C102": 2.39, "Mn81–C103": 2.3, "Mn81–C104": 2.29}, "bonded_neighbours_Å": {"Mn81": "9 C at 2.28 to 2.46", "C98": "H105 1.08, C99 1.42, C104 1.42, Mn81 2.40", "C99": "C98 1.42, C102 1.42, C100 1.50", "C102": "H111 1.08, C99 1.42, C103 1.42, Mn81 2.39", "C103": "H112 1.08, C102 1.42, C104 1.42, Mn81 2.30", "C104": "H113 1.08, C103 1.42, C98 1.42, Mn81 2.29"}, "loewdin_charges_e": {"Mn81": 1.37, "C98": -0.27, "C99": -0.04, "C102": -0.27, "C103": -0.27, "C104": -0.27, "mean of all atoms": 0.04}, "moments_muB": {"molecule": 5.0, "Mn81": 4.41}, "homo_lumo_gap_eV": {"r²SCAN+rVV10": 1.81, "HSE06-D3(BJ)": 3.26}}, {"state": "the adsorbed complex", "is": "a minimum off the path, the lowest that was found with the gas whole, which may lie at another site", "energy_eV": -1.03, "lengths_Å": {"Mn81–C98": 2.07, "Mn81–C99": 2.07, "Mn81–C102": 2.12, "Mn81–C103": 2.16, "Mn81–C104": 2.14, "H90–H79": 2.2, "H95–Si54": 3.1}, "bonded_neighbours_Å": {"Si54": "H78 1.49, Si45 2.35, Si46 2.36, Si55 2.41", "H79": "Si55 1.49", "Mn81": "10 C at 2.05 to 2.16", "H90": "C84 1.09", "H95": "C86 1.08", "C98": "H105 1.08, C104 1.42, C99 1.44, Mn81 2.07", "C99": "C102 1.43, C98 1.44, C100 1.50, Mn81 2.07", "C102": "H111 1.08, C103 1.42, C99 1.43, Mn81 2.12", "C103": "H112 1.08, C104 1.41, C102 1.42, Mn81 2.16", "C104": "H113 1.08, C103 1.41, C98 1.42, Mn81 2.14"}, "loewdin_charges_e": {"Si54": 0.14, "H79": -0.06, "Mn81": 0.86, "H90": 0.17, "H95": 0.18, "C98": -0.23, "C99": -0.03, "C102": -0.23, "C103": -0.18, "C104": -0.2, "mean of all atoms": 0.04}, "moments_muB": {"cell": 1.0, "Mn81": 0.98}, "gap_eV": {"r²SCAN+rVV10": 0.14, "HSE06-D3(BJ)": 1.54}, "dipole_e_Å": 0.17}, {"state": "the path's start", "is": "a minimum", "energy_eV": -0.26, "lengths_Å": {"H79–C98": 2.4, "Mn81–Si55": 2.39, "Si55–H79": 2.0, "Mn81–C98": 2.16, "Mn81–C99": 2.43, "Mn81–C102": 2.48, "Mn81–C103": 2.19, "Mn81–C104": 2.09}, "other_bonds_since_the_reactants": "H79–Mn81 formed"}, {"state": "the saddle", "is": "a saddle", "energy_eV": 0.23, "lengths_Å": {"H79–C98": 1.39, "Mn81–Si55": 2.4, "Si55–H79": 2.77, "Mn81–C98": 2.11, "Mn81–C99": 2.47, "Mn81–C102": 2.47, "Mn81–C103": 2.15, "Mn81–C104": 2.05}, "angles_deg": {"Si55–H79–C98": 101, "Mn81–C98–H79": 50, "H79–Si55–Mn81": 36, "C98–Mn81–Si55": 95, "C99–Mn81–Si55": 130, "C102–Mn81–Si55": 130, "C103–Mn81–Si55": 97, "C104–Mn81–Si55": 73}, "imaginary_wavenumber_per_cm": 529, "bonded_neighbours_Å": {"Si55": "Mn81 2.40, Si47 2.41, Si42 2.42, Si54 2.45", "H79": "C98 1.39, Mn81 1.62", "Mn81": "H79 1.62, 8 C at 2.05 to 2.26, Si55 2.40", "C98": "H105 1.09, H79 1.39, C104 1.46, C99 1.48, Mn81 2.11", "C99": "C102 1.37, C98 1.48, C100 1.49", "C102": "H111 1.08, C99 1.37, C103 1.44", "C103": "H112 1.08, C104 1.41, C102 1.44, Mn81 2.15", "C104": "H113 1.08, C103 1.41, C98 1.46, Mn81 2.05"}, "loewdin_charges_e": {"Si55": 0.01, "H79": 0.06, "Mn81": 0.79, "C98": -0.2, "C99": 0.03, "C102": -0.15, "C103": -0.21, "C104": -0.19, "mean of all atoms": 0.04}, "moments_muB": {"cell": 1.0, "Mn81": 0.95}, "gap_eV": {"r²SCAN+rVV10": 1.09, "HSE06-D3(BJ)": 1.95}, "dipole_e_Å": 0.69}, {"state": "the path's end", "is": "a minimum", "energy_eV": -0.87, "lengths_Å": {"H79–C98": 1.1, "Mn81–Si55": 2.47, "Si55–H79": 5.29, "Mn81–C98": 3.1, "Mn81–C99": 3.5, "Mn81–C102": 3.01, "Mn81–C103": 2.04, "Mn81–C104": 2.02}, "bonded_neighbours_Å": {"Si55": "Si47 2.38, Si42 2.39, Si54 2.41, Mn81 2.47", "H79": "C98 1.10", "Mn81": "C104 2.02, C103 2.04, C86 2.22, C83 2.25, C82 2.26, C88 2.26, C87 2.28, Si55 2.47", "C98": "H79 1.10, H105 1.10, C99 1.51, C104 1.52", "C99": "C102 1.35, C100 1.49, C98 1.51", "C102": "H111 1.08, C99 1.35, C103 1.46", "C103": "H112 1.09, C104 1.45, C102 1.46, Mn81 2.04", "C104": "H113 1.09, C103 1.45, C98 1.52, Mn81 2.02"}, "loewdin_charges_e": {"Si55": -0.19, "H79": 0.19, "Mn81": 1.12, "C98": -0.28, "C99": 0.05, "C102": -0.15, "C103": -0.27, "C104": -0.3, "mean of all atoms": 0.04}, "moments_muB": {"cell": 3.0, "Mn81": 3.1}, "gap_eV": {"r²SCAN+rVV10": 1.5, "HSE06-D3(BJ)": 2.06}, "dipole_e_Å": 0.51}, {"state": "the surface after the step", "is": "a minimum", "lengths_Å": {"Mn81–Si55": 2.45}, "stiff_vibrations_per_cm": [2133], "bonded_neighbours_Å": {"Si55": "Si47 2.36, Si42 2.37, Si54 2.42, Mn81 2.45", "Mn81": "C87 2.29, C88 2.29, C86 2.32, C82 2.32, C83 2.35, Si55 2.45"}, "loewdin_charges_e": {"Si55": -0.34, "Mn81": 1.17, "mean of all atoms": 0.04}, "moments_muB": {"cell": 5.0, "Mn81": 4.64}, "gap_eV": {"r²SCAN+rVV10": 1.67, "HSE06-D3(BJ)": 2.11}, "band_edges_from_the_vacuum_eV": {"r²SCAN+rVV10": {"highest_filled": -4.7, "lowest_empty": -3.03}, "HSE06-D3(BJ)": {"highest_filled": -4.99, "lowest_empty": -2.88}}, "dipole_e_Å": 0.39}, {"state": "the leaving gas", "is": "a molecule of C₇H₁₀", "lengths_Å": {"H79–C98": 1.1}, "bonded_neighbours_Å": {"H79": "C98 1.10", "C98": "H105 1.10, H79 1.10, C104 1.50, C99 1.50", "C99": "C102 1.35, C100 1.49, C98 1.50", "C102": "H111 1.08, C99 1.35, C103 1.46", "C103": "H112 1.08, C104 1.35, C102 1.46", "C104": "H113 1.08, C103 1.35, C98 1.50"}, "loewdin_charges_e": {"H79": 0.22, "C98": -0.28, "C99": 0.06, "C102": -0.17, "C103": -0.13, "C104": -0.15, "mean of all atoms": 0.04}, "homo_lumo_gap_eV": {"r²SCAN+rVV10": 3.97, "HSE06-D3(BJ)": 4.78}}]}, "structures": {"about": "Positions in Å of the reacting groups and the atoms that hold them, with the vacuum along +z. The slab is periodic in its plane, so two bonded atoms may be printed a cell apart. The minima and saddles are r²SCAN+rVV10's.", "the path's start": "Si42 6.96 9.45 13.79; Si47 9.58 12.09 13.78; Si54 10.41 8.60 14.90; Si55 8.72 10.33 15.20; H79 7.63 9.73 16.76; Mn81 8.13 11.02 17.40; C82 8.32 10.15 19.40; C83 9.06 9.37 18.47; C84 8.88 7.90 18.23; C85 7.60 7.34 18.84; C86 10.07 10.23 17.94; C87 9.95 11.51 18.55; C88 8.91 11.43 19.50; H89 7.47 9.80 19.97; H90 9.75 7.38 18.64; H91 8.90 7.70 17.16; H92 6.72 7.87 18.46; H93 7.49 6.29 18.57; H94 7.61 7.41 19.93; H95 10.85 9.95 17.25; H96 10.57 12.36 18.33; H97 8.56 12.24 20.12; C98 6.04 11.50 17.07; C99 6.21 12.25 18.27; C100 5.43 12.05 19.52; C101 4.11 12.83 19.48; C102 7.19 13.23 18.04; C103 7.70 13.06 16.72; C104 6.89 12.07 16.09; H105 5.28 10.75 16.90; H106 5.21 10.98 19.65; H107 6.01 12.36 20.39; H108 3.51 12.52 18.62; H109 4.30 13.90 19.38; H110 3.53 12.67 20.39; H111 7.59 13.90 18.78; H112 8.44 13.68 16.24; H113 6.84 11.89 15.03", "the saddle": "Si42 6.95 9.46 13.81; Si47 9.58 12.08 13.78; Si54 10.41 8.60 14.90; Si55 8.72 10.34 15.22; H79 6.80 10.26 17.21; Mn81 8.16 11.11 17.42; C82 8.35 10.18 19.37; C83 9.06 9.41 18.39; C84 8.81 7.96 18.09; C85 7.58 7.40 18.80; C86 10.11 10.25 17.90; C87 10.03 11.50 18.56; C88 8.98 11.44 19.51; H89 7.50 9.84 19.93; H90 9.70 7.38 18.38; H91 8.71 7.81 17.02; H92 6.69 7.96 18.54; H93 7.42 6.36 18.50; H94 7.70 7.42 19.88; H95 10.87 9.98 17.20; H96 10.68 12.35 18.37; H97 8.66 12.24 20.15; C98 6.12 11.45 16.98; C99 6.11 12.22 18.24; C100 5.24 11.88 19.40; C101 3.81 12.40 19.20; C102 7.06 13.20 18.15; C103 7.72 13.14 16.87; C104 7.02 12.18 16.10; H105 5.24 10.93 16.61; H106 5.21 10.80 19.54; H107 5.66 12.31 20.32; H108 3.37 11.98 18.29; H109 3.80 13.48 19.10; H110 3.17 12.11 20.04; H111 7.35 13.86 18.96; H112 8.44 13.84 16.48; H113 7.03 12.10 15.02", "the path's end": "Si42 6.92 9.46 13.78; Si47 9.58 12.10 13.76; Si54 10.40 8.61 14.89; Si55 8.72 10.33 15.10; H79 5.52 11.55 19.13; Mn81 8.32 11.03 17.43; C82 8.16 10.12 19.49; C83 8.96 9.28 18.69; C84 8.68 7.85 18.33; C85 7.39 7.30 18.91; C86 10.11 10.05 18.30; C87 10.02 11.33 18.91; C88 8.80 11.38 19.61; H89 7.21 9.85 19.93; H90 9.53 7.23 18.66; H91 8.67 7.74 17.24; H92 6.53 7.90 18.59; H93 7.22 6.28 18.58; H94 7.41 7.31 20.00; H95 10.93 9.69 17.69; H96 10.73 12.13 18.79; H97 8.41 12.24 20.13; C98 5.62 12.28 18.32; C99 6.29 13.55 18.78; C100 5.79 14.36 19.92; C101 4.47 15.07 19.59; C102 7.34 13.82 17.98; C103 7.49 12.82 16.92; C104 6.48 11.81 17.15; H105 4.59 12.48 17.98; H106 5.65 13.72 20.80; H107 6.54 15.11 20.19; H108 3.69 14.35 19.33; H109 4.60 15.74 18.75; H110 4.11 15.64 20.45; H111 8.00 14.68 18.09; H112 7.87 13.11 15.95; H113 6.00 11.28 16.33"}, "notes_on_the_results": {"doubts": ["Mn(EtCp)₂ started as a sextet. ", "The path's start lies 0.77 eV above the adsorbed complex. No path up to it was converged, so a higher saddle may lie there. Or a much easier way may start from that complex.", "At the path's start Si55–H79 parted already. No saddle was located for that, and one may lie higher.", "A lower electronic state turned up at the path's end, and was relaxed there. The path itself was followed in a higher one.", "The total spin changes between the reactants apart and the path's start. The crossing between the spin states wasn't calculated, and may lie higher or slow the step.", "The total spin changes between the saddle and the path's end. The crossing between the spin states wasn't calculated, and may lie higher or slow the step.", "The total spin changes between the path's end and the products apart. The crossing between the spin states wasn't calculated, and may lie higher or slow the step.", "The total spin changes between the reactants apart and the adsorbed complex. The crossing between the spin states wasn't calculated, and may lie higher or slow the step.", "The program warned of the electronic state or energy of the path's start (changed spin).", "The program warned of the electronic state or energy of the saddle (changed spin)."]}, "run_times": ["search for the step's paths with the learned potential PET-MAD and D3(BJ) (113 atoms): 5,541 s on 16 vCPUs (AMD EPYC).", "first guesses at the step's saddles with the learned potential PET-MAD and D3(BJ) (113 atoms): 717 s on 16 vCPUs (AMD EPYC).", "searches for saddles and their ends with a learned potential, and not DFT, 3 runs (113 atoms): 15 to 140 s each on one shared H100.", "turning groups about their bonds, with no energies: 2 s on 4 vCPUs (AMD EPYC).", "relaxations with a learned potential, and not DFT, 2 runs (96 to 113 atoms): 28 to 47 s each on one shared H100.", "checks of the proposed structures with the learned potential PET-MAD and D3(BJ), 2 runs (113 atoms): 118 to 387 s each on 8 vCPUs (AMD EPYC, Intel Xeon).", "r²SCAN+rVV10 relaxation in our DFT code, with the learned potential PET-MAD choosing the steps, 11 runs (80 to 113 atoms): 33 to 2,043 s each on 16 vCPUs (AMD EPYC, Intel Xeon).", "r²SCAN+rVV10 single point in our DFT code, with a search for lower electronic states, 14 runs (80 to 113 atoms): 61 to 516 s each on 16 vCPUs (AMD EPYC, AMD EPYC 9755, Intel Xeon, Intel Xeon 6975P-C).", "r²SCAN+rVV10 relaxation of a molecule in our DFT code, with the learned potential PET-MAD choosing the steps (33 atoms): 752 s on 16 vCPUs (AMD EPYC).", "r²SCAN+rVV10 single point of a molecule in our DFT code, with a search for lower electronic states (33 atoms): 56 s on 16 vCPUs (AMD EPYC).", "r²SCAN+rVV10 search for saddles and their ends in our DFT code, with the learned potential PET-MAD choosing the steps (113 atoms): 6,244 s on 16 vCPUs (AMD EPYC).", "search for the lowest product with the learned potential PET-MAD and D3(BJ) (113 atoms): 467 s on 16 vCPUs (AMD EPYC).", "r²SCAN+rVV10 relaxation of a molecule in our DFT code, with the learned potential PET-MAD choosing the steps, 2 runs (17 atoms): 32 to 48 s each on 8 vCPUs (AMD EPYC, Intel Xeon).", "r²SCAN+rVV10 single point of a molecule in our DFT code, with a search for lower electronic states, 2 runs (17 atoms): 45 to 114 s each on 8 vCPUs (AMD EPYC, Intel Xeon).", "rev-vdW-DF2 single point of a molecule in our DFT code, with a search for lower electronic states (33 atoms): 76 s on 16 vCPUs (Intel Xeon).", "RPBE single point of a molecule in our DFT code, with a search for lower electronic states (33 atoms): 33 s on 16 vCPUs (Intel Xeon).", "HSE06-D3(BJ) single point of a molecule in our DFT code, with a search for lower electronic states (33 atoms): 15 s on one H100.", "rev-vdW-DF2 single point of a molecule in our DFT code, with a search for lower electronic states (17 atoms): 22 s on 8 vCPUs (AMD EPYC).", "RPBE single point of a molecule in our DFT code, with a search for lower electronic states (17 atoms): 14 s on 8 vCPUs (AMD EPYC).", "HSE06-D3(BJ) single point of a molecule in our DFT code, with a search for lower electronic states (17 atoms): 34 s on 8 vCPUs (AMD EPYC).", "rev-vdW-DF2 single point in our DFT code, with a search for lower electronic states (80 atoms): 32 s on 16 vCPUs (AMD EPYC).", "RPBE single point in our DFT code, with a search for lower electronic states (80 atoms): 24 s on 16 vCPUs (AMD EPYC).", "HSE06-D3(BJ) single point in our DFT code, with a search for lower electronic states (80 atoms): 20 s on one H200.", "rev-vdW-DF2 single points on 4 structures in our DFT code, with a search for lower electronic states (113 atoms): 431 s on 16 vCPUs (AMD EPYC).", "RPBE single points on 4 structures in our DFT code, with a search for lower electronic states (113 atoms): 622 s on 16 vCPUs (Intel Xeon).", "HSE06-D3(BJ) single points on 4 structures in our DFT code, with a search for lower electronic states (113 atoms): 101 s on one H100.", "r²SCAN+rVV10 force constants by finite differences in our DFT code, 6 runs (33 to 113 atoms): 232 to 5,173 s each on 16 vCPUs (AMD EPYC, Intel Xeon).", "r²SCAN+rVV10 force constants by finite differences in our DFT code (17 atoms): 315 s on 8 vCPUs (AMD EPYC).", "single points of a molecule or a capped cluster in HSE06-D3(BJ), ωB97M-V, r²SCAN+rVV10, in a triple-zeta basis, in our DFT code, 2 runs (14 to 17 atoms): 13 to 17 s each on 8 vCPUs (AMD EPYC 9755, Intel Xeon).", "single points of a molecule or a capped cluster in HSE06-D3(BJ), ωB97M-V, r²SCAN+rVV10, in a triple-zeta basis, in our DFT code, 2 runs (47 atoms): 395 to 454 s each on 16 vCPUs (AMD EPYC 9755, Intel Xeon 6975P-C)."]}